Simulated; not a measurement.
{"formula": "GaPO3S", "space_group": "P1", "property": "Seebeck coefficient against doping and temperature", "of": {"carriers": "electrons"}, "method": {"name": "Boltzmann equation at a constant relaxation time, on r²SCAN's bands with spin–orbit coupling", "program": "The DFT code and BoltzTraP2 26.3.1", "known_error": "In our only tests with gaps over 1 eV in r²SCAN, on three oxides and TiCoSb, whose gaps reach 2.2 eV, it fell short of all 14 measured coefficients, typically by a third."}, "notes": ["BoltzTraP2 interpolated the bands from 321 k-points that symmetry leaves distinct, and misses further points near the edges by about 1 meV.", "Each mass is that of one parabolic band with as many electrons and the same conductivity or Seebeck coefficient.", "The values without an axis are for grains of all orientations side by side. In so low a symmetry the axes are the conductivity's principal ones, which are found anew at each doping and temperature.", "While one sign of carrier conducts, the coefficient depends on how the relaxation time changes with energy, and not on its length. The second set of values has scattering in proportion to the density of states, which in doped crystals missed measurements by more, nearly always falling short, and sometimes had the wrong sign.", "The highest power factor is sought among the dopings of 10¹⁷ to 10²¹ per cm³ that give the coefficient the carriers' own sign, and leave the Fermi level within 0.5 eV of the gap.", "Doping only moves the Fermi level in the static crystal's bands, which is crude at 10²¹ per cm³. Phonon drag and polarons are left out, and whether the crystal can be so doped or so heated isn't calculated.", "The remaining notes are on the crystal's structure and ground state.", "The gap in r²SCAN is typically 20 to 30% too narrow, by our tests."], "caution": "Some of these results are doubtful; see the notes after them.", "structure": {"cell": {"a": 4.85, "b": 5.02, "c": 5.343, "alpha": 113.94, "beta": 92.69, "gamma": 117.66}, "sites": [["Ga", "1a", 0, 0, 0], ["P", "1a", 0.7447, 0.4918, 0.2382], ["O", "1a", 0.4117, 0.2733, 0.2646], ["O", "1a", 0.7332, 0.7451, 0.1532], ["O", "1a", 0.8479, 0.2773, 0.0122], ["S", "1a", 0.1071, 0.7341, 0.6072]], "relaxed_in": "r²SCAN", "starting_structure": "a calculated one from the Open Quantum Materials Database"}, "values": {"net_doping_per_cm3": [1e+18, 1e+19, 1e+20, 1e+21], "seebeck_coefficient_microvolt_per_K": {"300 K": [-406, -215, -70, null], "600 K": [-497, -301, -127, null], "900 K": [-552, -355, -171, null]}, "seebeck_coefficient_with_scattering_by_density_of_states_microvolt_per_K": {"300 K": [-355, -170, -43, null], "600 K": [-445, -251, -85, null], "900 K": [-496, -300, -120, null]}, "seebeck_coefficient_by_axis_microvolt_per_K": {"best conducting": {"300 K": [-406, -215, -70, null], "600 K": [-497, -302, -128, null], "900 K": [-552, -356, -172, null]}, "second": {"300 K": [-406, -215, -70, null], "600 K": [-497, -302, -127, null], "900 K": [-552, -355, -170, null]}, "third": {"300 K": [-406, -215, -70, null], "600 K": [-496, -300, -126, null], "900 K": [-550, -354, -170, null]}}, "conductivity_over_relaxation_time_1e18_per_ohm_m_s": {"300 K": [0.054, 0.54, 5.1, null], "600 K": [0.052, 0.52, 4.9, null], "900 K": [0.049, 0.49, 4.7, null]}, "conductivity_over_relaxation_time_by_axis_1e18_per_ohm_m_s": {"best conducting": {"300 K": [0.061, 0.61, 5.7, null], "600 K": [0.058, 0.58, 5.5, null], "900 K": [0.056, 0.55, 5.3, null]}, "second": {"300 K": [0.058, 0.57, 5.4, null], "600 K": [0.055, 0.55, 5.2, null], "900 K": [0.052, 0.52, 5.0, null]}, "third": {"300 K": [0.045, 0.44, 4.1, null], "600 K": [0.042, 0.42, 4.0, null], "900 K": [0.04, 0.4, 3.8, null]}}, "fermi_level_above_the_conduction_band_bottom_eV": {"300 K": [-0.06, 0.01, 0.15, null], "600 K": [-0.17, -0.04, 0.13, null], "900 K": [-0.31, -0.12, 0.1, null]}, "conductivity_mass_in_electron_masses": {"300 K": [0.52, 0.52, 0.56, null], "600 K": [0.54, 0.55, 0.57, null], "900 K": [0.57, 0.57, 0.6, null]}, "seebeck_mass_in_electron_masses": {"300 K": [0.51, 0.51, 0.52, null], "600 K": [0.51, 0.51, 0.52, null], "900 K": [0.52, 0.52, 0.53, null]}, "highest_power_factor_over_relaxation_time_1e10_W_per_m_K2_s": {"300 K": 2.9, "600 K": 8.0, "900 K": 14}, "doping_at_that_power_factor_per_cm3": {"300 K": 3e+19, "600 K": 9e+19, "900 K": 2e+20}, "seebeck_coefficient_at_that_power_factor_microvolt_per_K": {"300 K": -130, "600 K": -137, "900 K": -137}, "gap_of_these_bands_eV": 4.27}, "ground_state": {"method": "r²SCAN", "program": "dft", "energy_above_hull_meV_per_atom": 57, "magnetic_order": "none"}, "notes_on_the_results": {"notes": ["The bands have a gap of 4.27 eV, against a gap of 4.27 eV without spin–orbit coupling.", "Within 0.3 eV of their bottom, the conduction bands have minima at Γ (one valley).", "A null Seebeck coefficient at one doping is where the Fermi level would lie over 0.5 eV beyond the gap, which wasn't calculated."]}, "run_times": {"this_property": ["r²SCAN+SOC single point with band energies, 3 runs (6 atoms, 100 k-points): from 6 s (bands at 43 k-points) to 24 s (bands at 100 k-points) on 16 vCPUs, summing to 41 s.", "BoltzTraP2, band interpolation and Boltzmann transport (6 atoms, 6 bands, 321 irreducible k-points): 20 s on 4 vCPUs (AMD EPYC).", "BoltzTraP2, band interpolation and search for valleys (6 atoms, 6 bands, 321 irreducible k-points): 12 s on 4 vCPUs (AMD EPYC).", "Together these used 13 vCPU-minutes."]}}